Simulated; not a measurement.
{"formula": "CuInTe2", "space_group": "I-42d", "property": "point defect", "of": {"defect": "Te vacancy"}, "method": {"name": "r²SCAN+rVV10 supercell at one k-point, searched from several starting structures in PBEsol, corrected for its size, and set against HSE06's band edges", "program": "VASP 6.6.1, with our DFT code for the band edges and the permittivity, and pydefect 0.10.1 for the correction", "known_error": "Seven anion vacancies' levels were 0.6 eV from measured ones on average; formation energies were 0.5 eV off for Schottky and Frenkel pairs, nearly all in halides, and a like calculation of neutral oxygen vacancies was 0.8 eV off."}, "notes": ["The remaining notes are on the crystal's structure and ground state.", "The ground state's two gaps alone don't show whether spin–orbit coupling has inverted the bands.", "r²SCAN+rVV10 puts Cu's and Ag's filled d levels too high, so such a compound's gap is typically 0.6 to 1.1 eV too narrow, and can close.", "With spin–orbit coupling a gap in r²SCAN+rVV10 is usually too narrow, unless the bands are inverted, so it needn't be nearer the real one than the gap without."], "caution": "Some of these results are doubtful; see the notes after them.", "structure": {"cell": {"a": 6.197, "c": 12.416}, "sites": [["Cu", "4a", 0, 0, 0], ["In", "4b", 0, 0, 0.5], ["Te", "8d", 0.2157, 0.25, 0.125]], "relaxed_in": "r²SCAN+rVV10", "starting_structure": "a measured one from the Crystallography Open Database"}, "values": {"host_band_gap_eV": 1.02, "stable_charges": [0, -1, -2], "transition_levels": [{"charges": "0/-1", "above_valence_band_eV": 0.81, "below_conduction_band_eV": 0.21}, {"charges": "-1/-2", "above_valence_band_eV": 0.93, "below_conduction_band_eV": 0.09}], "formation_energy_with_fermi_level_at_valence_band_top_eV": {"+2": 2.26, "0": 1.79, "-1": 2.6, "-2": 3.53}, "formation_energy_with_fermi_level_in_mid_gap_eV": 1.79, "growth_for_these_energies": {"favours_the_defect": "most", "chemical_potentials_from_elements_at_0_K_eV": {"Te": -0.45}, "in_equilibrium_with": ["elemental Cu", "solid InTe (structure by analogy)"]}, "opposite_growth": {"chemical_potentials_from_elements_at_0_K_eV": {"Te": 0.0}, "in_equilibrium_with": ["elemental Te"], "adds_to_formation_energy_eV": 0.45}, "unpaired_electrons": {"0": 0, "-1": 1, "-2": 0}, "capture_of_a_carrier": {"charge_before": -1, "captures": "hole", "zero_phonon_line_eV": 0.81, "relaxation_energy_eV": 0.18, "mean_phonon_energy_meV": 11, "huang_rhys_factor": 16.6, "classical_barrier_to_nonradiative_capture_eV": 0.57, "emission_peak_if_radiative_eV": 0.63, "emission_width_at_300_K_eV": 0.23}}, "ground_state": {"method": "r²SCAN+rVV10", "program": "our DFT code", "energy_above_hull_meV_per_atom": 0, "magnetic_order": "none"}, "notes_on_the_results": {"notes": ["Charges from +2 to −2 were calculated, in a supercell of 48 atoms whose images lie 11.6 Å apart. There, at one mean-value k-point, away from Γ, VASP relaxed 14 defect structures with PBEsol, and then, with r²SCAN+rVV10, the best at each charge that the defect held. A relaxation stops, often at its first step in the second functional, once it is predicted to gain under 4 meV more in the first or 8 meV in the second, and that gain is counted. One that runs out of steps may have up to 50 meV left. The size correction (after Kumagai and Oba) uses a static permittivity of 12.0 to 12.4 by axis, from our DFT code's perturbation theory with r²SCAN. That functional gives this crystal a direct gap of only 0.48 eV, so the permittivity is a rough one, from a coarse k-mesh that avoids the points of high symmetry.", "Aligned by the mean electrostatic potential, HSE06's valence-band top lies 0.39 eV below r²SCAN+rVV10's, and its conduction-band bottom 0.16 eV above r²SCAN+rVV10's, whose gap is 0.47 eV with the supercell's settings. These values leave out spin–orbit coupling, which narrows the ground state's gap by 0.18 eV. Unless it is said below, a deep level stays put while those edges move, so its depth changes by that edge's shift.", "No positive state was found to be stable in the gap (though the crossing (+2/0) lies only 0.24 eV inside the valence band).", "At a charge of 0, its 2 nearest Cu (at first 2.57 Å away) move about 0.55 Å outwards, and its 2 nearest In (at first 2.81 Å away) move about 0.6 Å inwards. At a charge of −1, with one unpaired electron and 59% of the atoms' spin on two In and two Te, its 2 nearest Cu (at first 2.57 Å away) move about 0.55 Å outwards, and its 2 nearest In (at first 2.81 Å away) move about 0.75 Å inwards. At a charge of −2, one In atom nearby moves 1.5 Å towards the site, and then has 1 Cu at 2.82 Å, 2 Te at 3.06 Å and 1 In at 3.33 Å, while one other In atom moves 1.3 Å towards the site.", "At a charge of +2 it or the atoms near it can rearrange, but the best such structure that was found misses being stable by 0.48 eV where it comes nearest: its 2 nearest Cu (at first 2.57 Å away) move about 0.6 Å outwards, and its 2 nearest In (at first 2.81 Å away) move about 0.65 Å outwards.", "At a charge of −1 the defect can capture a hole from the valence-band top, which frees 0.81 eV. The atoms then move, by 5.5 amu^½ Å in mass-weighted distance, and give 0.18 eV to phonons, so the emission peaks at 0.63 eV. Of that relaxation, 0.03 eV is the correction for the cell's size, mostly for the ions' polarisation beyond it. The motion and its forces are only those within the cell. By the forces that set off that motion, the phonons' mean energy is 11 meV, and so the Huang–Rhys factor is 17. That makes the band 0.10 eV wide at half its height in the cold, and 0.23 eV at 300 K. The two states' parabolas cross 0.57 eV up, which is the classical barrier to capture without light. Any error in HSE06's gap passes into these energies. Stiff modes rule the phonons' mean energy, so the Huang–Rhys factor is a lower bound. In our tests in GaN, this method's emission peaks were 0.15 to 0.9 eV too low.", "That near the conduction-band bottom, and at so high a charge, (−1/−2) may not lie in the gap at all, given the error of the correction for the cell's size.", "The level (−1/−2) lies inside r²SCAN's own conduction band, and would leave the gap if it moved with that edge to HSE06's. The depth of the level (−1/−2) is nearly all the valence-band top's move to HSE06's and the size correction, so it may in truth be shallow. The charge −1 is stable by only 0.06 eV, which is within this method's error, so it may not be stable at all. Only the nearest neighbours are listed, so longer bonds may be left out."]}, "run_times": {"this_property": ["Our DFT code, r²SCAN single point, 2 runs (8 atoms): 7 s (36 k-points) and 10 s (144 k-points) on 4 vCPUs (AMD EPYC).", "Our DFT code, r²SCAN single point with band energies, 3 runs (8 atoms): from 9 s (75 k-points, bands at 4 k-points) to 18 s (5×5×5 k-mesh, bands at 61 k-points) on 4 vCPUs (AMD EPYC), summing to 38 s.", "Our DFT code, HSE06 single point with band energies (8 atoms, 75 k-points, bands at 1 k-point): 62 s on 16 vCPUs (AMD EPYC).", "Our DFT code, r²SCAN DFPT permittivity and Born charges with their ground state (8 atoms, 32 k-points): 6.4 min on 4 vCPUs (AMD EPYC).", "Our DFT code, r²SCAN DFPT Γ-point phonons with their ground state (8 atoms, 32 k-points): 18 min on 4 vCPUs (AMD EPYC).", "pydefect, finite-size charge corrections, 14 runs: 2 to 3 s each on 4 vCPUs (AMD EPYC), summing to 32 s.", "Its runs, timed or not, include those on the perfect crystal, and any on an element, but not those behind its hull of competing phases."]}}